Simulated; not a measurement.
{"formula": "LaBi3Se6", "space_group": "P2_1/m", "property": "point defect", "of": {"defect": "Se vacancy", "site": ["Se", "2e", 0.5723, 0.25, 0.3958]}, "method": {"name": "DD-RSH-CAM supercell at one k-point, with the atoms held where r²SCAN+rVV10 left them after a search in PBEsol, and corrected for its size", "program": "VASP 6.6.1, with our DFT code for the band gap and the permittivities, and pydefect 0.10.1 for the correction", "known_error": "Seven anion vacancies' levels were 0.2 eV from measured ones on average."}, "notes": ["Only the nearest neighbours are listed, so longer bonds may be left out.", "The remaining notes are on the crystal's structure and ground state.", "Without spin–orbit coupling, the gap in r²SCAN+rVV10 of a compound of Pb, Bi or Po can be far wider than the real one, as it is in PbTe and Bi₂Te₃.", "With spin–orbit coupling a gap in r²SCAN+rVV10 is usually too narrow, so it needn't be nearer the real one than the gap without."], "caution": "Some of these results are doubtful; see the notes after them.", "values": {"host_band_gap_eV": 1.59, "stable_charges": [2, 0, -2], "further_charges_may_be_stable": true, "transition_levels": [{"charges": "+2/0", "above_valence_band_eV": 0.76, "below_conduction_band_eV": 0.83}, {"charges": "0/-2", "above_valence_band_eV": 1.29, "below_conduction_band_eV": 0.3}]}, "structure": {"cell": {"a": 12.213, "b": 4.164, "c": 12.117, "beta": 108.36}, "sites": [["La", "2e", 0.1918, 0.25, 0.0419], ["Bi", "2e", 0.3385, 0.25, 0.4434], ["Bi", "2e", 0.5978, 0.25, 0.1505], ["Bi", "2e", 0.9711, 0.25, 0.6905], ["Se", "2e", 0.1193, 0.25, 0.4758], ["Se", "2e", 0.2439, 0.25, 0.8015], ["Se", "2e", 0.5723, 0.25, 0.3958], ["Se", "2e", 0.6065, 0.25, 0.9229], ["Se", "2e", 0.7701, 0.25, 0.7508], ["Se", "2e", 0.9669, 0.25, 0.1111]], "relaxed_in": "r²SCAN+rVV10", "starting_structure": "a calculated one from the Alexandria database"}, "ground_state": {"method": "r²SCAN+rVV10", "program": "our DFT code", "energy_above_hull_meV_per_atom": 3, "magnetic_order": "none"}, "notes_on_the_results": {"notes": ["Charges from +2 to −2 were calculated, in a supercell of 60 atoms whose images lie 12.1 Å apart. There, at one mean-value k-point, away from Γ, VASP relaxed 15 defect structures with PBEsol, and then, with r²SCAN+rVV10, the best at each charge that the defect held. A relaxation stops, often at its first step in the second functional, once it is predicted to gain under 4 meV more in the first or 8 meV in the second, and that gain is counted. One that runs out of steps may have up to 50 meV left. The size correction (after Kumagai and Oba) uses a static permittivity of 24 to 43 by axis. Of three sites it is on the one that is lowest at a charge of +2, by 0.12 and 0.21 eV in PBEsol. Its other charges were started only there, and on another site its levels may differ. Of the six sites that Se has, only three were calculated.", "VASP then ran DD-RSH-CAM on five of the defect's structures and on the perfect cell, with the atoms held. Those are the states that were stable in r²SCAN or might become so, and the hybrid hasn't tested any other charge. The valence-band top is the perfect cell's highest level, moved by r²SCAN's step from its k-point to the true top, and the gap of 1.6 eV is DD-RSH-CAM's by our DFT code. These values leave out spin–orbit coupling, which narrows the ground state's gap by 0.72 eV. DD-RSH-CAM's share of exact exchange falls from 100% at short range to 9% at long range, which is the inverse of the crystal's electronic permittivity, and is half way between at 0.4 Å.", "As the Fermi level rises through the gap, the defect's charge goes from +2 to 0, then −2. (+2/0) lies 0.76 eV above the valence-band top and 0.83 eV below the conduction-band bottom. It takes more than one electron at once (negative U), and there the charge +1 lies 0.15 eV higher. (0/−2) lies 1.29 eV above the valence-band top and 0.30 eV below the conduction-band bottom. It takes more than one electron at once (negative U), and there the charge −1 lies 0.29 eV higher.", "Counting from the valence-band top, the study from r²SCAN+rVV10's energies, in HSE06's gap of 1.6 eV, has (+2/0) at 0.61 eV; (0/−2) at 1.20 eV. That puts (+2/0) 0.96 eV and (0/−2) 0.38 eV below HSE06's conduction-band bottom.", "At a charge of +2, its 4 nearest Bi (at first 2.83 to 3.09 Å away) move by up to 0.3 Å outwards. At a charge of 0, its 4 nearest Bi (at first 2.83 to 3.09 Å away) move by 0.1 to 0.3 Å inwards. At a charge of −2, one Bi atom nearby moves 1.3 Å towards the site, and then has 3 Se at 2.94 to 3.33 Å and 2 Bi at 3.20 to 3.59 Å.", "That near the conduction-band bottom, and at so high a charge, (0/−2) may not lie in the gap at all, given the error of the correction for the cell's size.", "The study in r²SCAN has these doubts, which the hybrid hasn't tested. With the Fermi level at the conduction-band bottom, Bi on Se's site and a distant vacancy of Bi together cost 1.2 eV less, so there this vacancy may turn into such a pair.", "The remaining notes are on the crystal's structure and ground state.", "The ground state's band edges weren't searched for again with spin–orbit coupling, so its gap with that may be too wide."]}, "run_times": {"this_property": ["Our DFT code, r²SCAN DFPT permittivity and Born charges with their ground state (20 atoms, 48 k-points, further k-points of its own for the field's response): 4.5 min on 16 vCPUs (Intel Xeon 6975P-C).", "Our DFT code, RPA@r²SCAN dielectric matrix at one q-point with its ground state (20 atoms, 2 k-points, 2,440 empty bands, 100 eV screening cutoff): 4.2 min on 16 vCPUs (Intel Xeon).", "Our DFT code, DD-RSH-CAM single point (20 atoms, 36 k-points): 87 min on 32 vCPUs (Intel Xeon).", "Our DFT code, DD-RSH-CAM's screened stand-in single point with band energies (20 atoms, 36 k-points, bands at 4 k-points): 84 min on 32 vCPUs (AMD EPYC).", "Our DFT code, r²SCAN single point (20 atoms, 18 k-points): 16 s on 4 vCPUs (AMD EPYC).", "Our DFT code, r²SCAN single point (20 atoms, 81 k-points): 19 s on 16 vCPUs (Intel Xeon).", "Our DFT code, r²SCAN single point with band energies, 2 runs (20 atoms, 18 k-points): 16 s (bands at 34 k-points) and 33 s (bands at 67 k-points) on 16 vCPUs (AMD EPYC).", "Our DFT code, r²SCAN single point with band energies, 2 runs (20 atoms): 26 s (18 k-points, bands at 11 k-points) and 33 s (36 k-points, bands at 4 k-points) on 4 vCPUs (AMD EPYC).", "Our DFT code, HSE06 single point with band energies (20 atoms, 36 k-points, bands at 4 k-points): 94 min on 32 vCPUs (AMD EPYC).", "Our DFT code, r²SCAN DFPT Γ-point phonons, permittivity and Born charges with their ground state (20 atoms, 48 k-points, further k-points of its own for the field's response): 6.4 min on 16 vCPUs (AMD EPYC).", "pydefect, finite-size charge corrections, 20 runs: 1 to 3 s each on 4 vCPUs (AMD EPYC), summing to 42 s.", "Its runs, timed or not, include those on the perfect crystal, and the semilocal search for the defect's structures."]}}